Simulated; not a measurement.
{"formula": "NiH2I2", "space_group": "C2/m", "property": "effective masses", "method": {"name": "r²SCAN+U+rVV10 without spin–orbit coupling or phonons, as the bare bands' conductivity masses, averaged over each edge's carriers at 300 K", "program": "The DFT code and BoltzTraP2 26.3.1"}, "notes": ["The layers lie in the ab plane.", "A carrier's mass is the harmonic mean over directions.", "The distance to the next band is the least at one k-point, among the states within 0.1 eV of the edge.", "The masses are averaged over magnetic domains.", "Spin–orbit coupling on its heavy atoms can change the masses markedly.", "The moments are held in their order, which a real crystal may have lost at 300 K. Another order, even of nearly the same energy, can halve or double a heavy mass.", "Values are capped at 50 mₑ. A heavier mass is only rough, and the interpolation's noise can make it far too light.", "The magnetic cell is 4 times as large as the crystal's primitive cell. That folds the bands, so the next band can be the same one, brought from another wavevector.", "These masses can depend strongly on the U, and with the same U two codes differed by a quarter in one of our tests. Real carriers in such a crystal may hop as small polarons, which are left out.", "The remaining notes are on the crystal's structure and ground state.", "In our tests on five chlorides and bromides, the gap in r²SCAN with a U was up to 1.5 eV too narrow.", "With spin–orbit coupling a gap in r²SCAN+U+rVV10 is usually too narrow, so it needn't be nearer the real one than the gap without.", "r²SCAN+U+rVV10 can choose the wrong magnetic order, or give one to a crystal that really has none."], "caution": "Some of these results are doubtful; see the notes after them.", "structure": {"cell": {"a": 6.827, "b": 3.941, "c": 8.963, "beta": 90.55}, "sites": [["Ni", "2a", 0, 0, 0], ["H", "4i", 0.0441, 0, 0.5248], ["I", "4i", 0.3314, 0, 0.8267]], "relaxed_in": "r²SCAN+U+rVV10 (U = 2.4 eV on Ni)", "starting_structure": "a calculated one from the Alexandria database"}, "values": {"electron_mass_mₑ": 3.3, "electron_masses_by_direction_mₑ": {"along a": 1.5, "along b": 4.1, "along c": "over 50"}, "electron_mass_within_layers_mₑ": 2.2, "electron_density_of_states_mass_mₑ": 7.8, "effective_density_of_conduction_states_at_300_K_per_cm3": 5.4e+20, "distance_to_the_next_conduction_band_of_its_spin_eV": 0.0, "hole_mass_mₑ": 0.84, "hole_masses_by_direction_mₑ": {"along a": 0.38, "along b": 1.1, "along c": "over 50"}, "hole_mass_within_layers_mₑ": 0.56, "hole_density_of_states_mass_mₑ": 2.8, "effective_density_of_valence_states_at_300_K_per_cm3": 1.2e+20, "distance_to_the_next_valence_band_of_its_spin_eV": 0.12}, "ground_state": {"method": "r²SCAN+U+rVV10", "program": "dft", "energy_above_hull_meV_per_atom": 16, "magnetic_order": "antiferromagnetic"}, "notes_on_the_results": {"notes": ["Electrons: 1.54 mₑ along a, 4.08 along b and 77 along c, with a harmonic mean of 3.31. Within the layers the mass runs from 1.54 mₑ along a to 4.08 along b, with a harmonic mean of 2.24. Their density-of-states mass, with all bands and valleys, is 7.76 mₑ. At the edge's own wavevector, the next band of its spin lies 0.05 eV higher. Among the states within 0.1 eV of the edge, that vertical distance falls to zero.", "Holes: 0.38 mₑ along a, 1.06 along b and over 730 along c, with a harmonic mean of 0.84. Within the layers the mass runs from 0.38 mₑ along a to 1.06 along b, with a harmonic mean of 0.56. Their density-of-states mass, with all bands and valleys, is 2.81 mₑ. At the edge's own wavevector, the next band of its spin lies 0.21 eV lower. Among the states within 0.1 eV of the edge, that vertical distance falls to about 0.12 eV.", "The remaining notes are on the crystal's structure and ground state.", "A non-collinear magnetic order, of which none was calculated, is likely to be lower."], "on_the_method": {"known_error": "We have no test on magnets or on bands as narrow as its electrons', whose masses depend strongly on the functional and the U, and whose real carriers often hop as small polarons."}}, "run_times": {"this_property": ["r²SCAN+U+rVV10 single point with band energies, 6 runs (20 atoms, 144 k-points, spin-polarised): from 18 s (bands at 1 k-point) to 3.1 min (bands at 320 k-points) on 16 vCPUs, summing to 11 min.", "BoltzTraP2, band interpolation and Boltzmann transport (20 atoms, 18 bands, 581 irreducible k-points): 7 s on 4 vCPUs (AMD EPYC).", "Together these used 2.9 vCPU-hours."]}}